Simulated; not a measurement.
{"formula": "PdV2S4", "space_group": "P-1", "property": "magnetocrystalline anisotropy and orbital moments", "method": {"name": "r²SCAN with spin–orbit coupling, in the projected form, by second variation", "program": "dft", "known_error": "Our tests hardly cover such a crystal, and so don't give its error. r²SCAN has no unique form for spins that can tilt. On 60 random magnets with small cells, in the DFT code but with older PAW data and coarser k-meshes, the spin–orbit part in its multicollinear form, which we trust less, differed from the projected form's by a median of 21%, and had the other sign for 6. In the projected form, second variation came within 10% of self-consistent runs for 56 of the 58 of those that had both."}, "notes": ["These values belong to the calculated collinear order, which may well not be the real one, and another order would have others.", "An element's sites are numbered as they come in the structure.", "The remaining notes are on the crystal's structure and ground state.", "r²SCAN can choose the wrong magnetic order, or give one to a crystal that really has none."], "caution": "Some of these results are doubtful; see the notes after them.", "values": {"anisotropy_constant_MJ_per_m3": 0.24, "anisotropy_energy_meV_per_magnetic_atom": 0.09, "easy_axis": "[1 −0.55 −0.23]", "hard_axis": "[1 0.03 0.62]", "direction_is_clear_of_the_known_error": null, "orbital_moments_μB": {"spins along [1 −0.55 −0.23]": {"Pd": 0.002, "V": -0.026}, "spins along [0.86 1 −0.83]": {"Pd": -0.004, "V": -0.015}}}, "structure": {"cell": {"a": 3.484, "b": 5.991, "c": 6.563, "alpha": 63.57, "beta": 81.34, "gamma": 86.35}, "sites": [["Pd", "1a", 0, 0, 0], ["V", "2i", 0.2541, 0.2221, 0.4888], ["S", "2i", 0.1797, 0.7966, 0.7579], ["S", "2i", 0.3012, 0.6858, 0.2996]], "relaxed_in": "r²SCAN", "starting_structure": "a calculated one from the Alexandria database"}, "ground_state": {"method": "r²SCAN", "program": "dft", "energy_above_hull_meV_per_atom": 56, "magnetic_order": "antiferromagnetic"}, "notes_on_the_results": {"notes": ["In the calculated order, spins are parallel out to 3.03 Å, and opposed in all of the V–V pairs at 3.23 Å and in all at 3.48 Å. The real crystal's pattern can be another.", "These values may be far off, even in sign, since it is an insulator whose V has 1 of one spin's d orbitals, and none of the other's, over 80% full.", "Spin–orbit coupling is added to the collinear state by second variation. In r²SCAN the spin moments within atomic spheres are V ±1.51, S1 ±0.03 μB. Without spin–orbit coupling, and on a rough k-mesh, the gap is about 0.2 eV.", "The easiest direction comes out as [1 −0.55 −0.23]. Spins along [0.86 1 −0.83] cost 0.090 meV per magnetic atom more, and along [1 0.03 0.62], the hardest, 0.128. The barrier between the first two is K = 0.238 MJ/m³, to within about 0.003 from the k-points and their smearing. In our tests on insulators semilocal functionals have missed by as much as this K, so which direction is easiest is in some doubt.", "In meV per magnetic atom, the energy along [0.86 1 −0.83] less that along [1 −0.55 −0.23] is made of +0.079 from spin–orbit coupling in second variation and +0.011 from the dipolar fields between the atoms (without a sample's shape). Half the change in each element's spin–orbit energy is Pd +0.016, V +0.062, S −0.001. That splits what two elements cause together equally between them, and would add up to the first part if second order were exact.", "Orbital moments are means over a site's atoms, projected on orthogonalised (Löwdin) atomic orbitals, in second variation, and positive where parallel to the atom's spin.", "The dipolar part is summed over the spin density of the run without spin–orbit coupling. It leaves out each atom's field on itself, taking an atom to be all the points that lie nearest to it. With touching spheres as the atoms, it would be +0.012 meV per magnetic atom, in place of +0.011.", "In its projected form, r²SCAN sees the spin density only along the direction that is being tested, so a tilt of the spins away from that direction has no exchange field.", "The finest k-mesh has 512 points, with a smearing of 0.05 eV. The directions are compared by their free energies at that smearing. The PAW data and the cutoff, of 429 eV, are the defaults of the DFT code.", "The anisotropy is for 0 K, and includes the dipolar energy. We haven't tested the orbital moments against measurements. The anisotropy belongs to the distorted crystal, and can be quite different in space group C2/m, with which the relaxation began.", "The remaining notes are on the crystal's structure and ground state.", "The crystal's relaxation began in space group C2/m with 7 atoms in the primitive cell, and didn't keep that symmetry.", "Against the structure on which the magnetic orders were first compared, the lowest one's relaxation strains the crystal by up to 9.3% and shifts atoms by up to 0.20 Å.", "Calculated moments can open a gap as narrow as this crystal's in one that is really a metal, as r²SCAN's do in TaSe₂, though a real gap may also be wider."]}, "run_times": {"this_property": ["r²SCAN single point (14 atoms, 4×4×4 k-mesh, spin-polarised): 17 s on 4 vCPUs (Intel Xeon).", "NumPy and SciPy, dipolar sum over the spin density: 6 s on 4 vCPUs (Intel Xeon).", "r²SCAN single point with force-theorem magnetic anisotropy, continued from the converged state (14 atoms, 4×4×4 k-mesh, 8×8×8 k-mesh for the non-self-consistent bands, spin-polarised): 4.5 min on 4 vCPUs (Intel Xeon).", "Together these used 20 vCPU-minutes."]}}